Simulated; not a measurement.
{"formula": "KYSiSe4", "space_group": "P2_1", "property": "effective masses", "method": {"name": "r²SCAN+rVV10 without spin–orbit coupling or phonons, as the bare bands' conductivity masses, averaged over each edge's carriers at 300 K", "program": "The DFT code and BoltzTraP2 26.3.1", "known_error": "In our tests against HSE06 with spin–orbit coupling, r²SCAN's mean masses were 8% off for the electrons of 12 semiconductors and 13% off for the holes of nine, which were mostly too light."}, "notes": ["A carrier's mass is the harmonic mean over directions.", "The distance to the next band is the least at one k-point, among the states within 0.1 eV of the edge.", "Coordinates of k are in the reciprocal axes of the conventional cell.", "The remaining notes are on the crystal's structure and ground state.", "The gap in r²SCAN+rVV10 is typically 20 to 30% too narrow, by our tests."], "structure": {"cell": {"a": 6.638, "b": 6.911, "c": 8.797, "beta": 108}, "sites": [["K", "2a", 0.245, 0, 0.4382], ["Y", "2a", 0.2679, 0.9886, 0.948], ["Si", "2a", 0.282, 0.5256, 0.1781], ["Se", "2a", 0.0741, 0.5817, 0.9241], ["Se", "2a", 0.0845, 0.526, 0.3438], ["Se", "2a", 0.469, 0.263, 0.7733], ["Se", "2a", 0.4864, 0.2552, 0.2097]], "relaxed_in": "r²SCAN+rVV10", "starting_structure": "a calculated one from the Open Quantum Materials Database"}, "values": {"electron_mass_mₑ": 1.2, "electron_masses_by_direction_mₑ": {"along b": 0.65, "at 3° from a": 1.1, "at 3° from the normal to the ab plane": 17}, "electron_density_of_states_mass_mₑ": 2.2, "effective_density_of_conduction_states_at_300_K_per_cm3": 8.2e+19, "conduction_bottom_at": "near k = (0.47, 0, −0.2)", "distance_to_the_next_conduction_band_eV": 0.33, "hole_mass_mₑ": 1.1, "hole_masses_by_direction_mₑ": {"along b": 0.44, "at 12° from [10−1]": 4.7, "at 5° from [101]": 7.0}, "hole_density_of_states_mass_mₑ": 2.7, "effective_density_of_valence_states_at_300_K_per_cm3": 1.1e+20, "valence_top_at": "Γ", "distance_to_the_next_valence_band_eV": 0.0}, "ground_state": {"method": "r²SCAN+rVV10", "program": "dft", "energy_above_hull_meV_per_atom": 0, "magnetic_order": "none"}, "run_times": {"this_property": ["r²SCAN+rVV10 single point with band energies, 6 runs (14 atoms, 24 k-points): from 17 s (bands at 256 k-points) to 78 s (bands at 320 k-points) on 16 vCPUs, summing to 4.3 min.", "r²SCAN+rVV10 single point with band energies (14 atoms, 24 k-points, bands at 1 k-point): 15 s on 4 vCPUs (Intel Xeon).", "BoltzTraP2, band interpolation and Boltzmann transport (14 atoms, 7 bands, 807 irreducible k-points): 30 s on 4 vCPUs (AMD EPYC).", "Together these used 72 vCPU-minutes."]}}